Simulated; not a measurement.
{"formula": "Ti4SiC2", "space_group": "Cmcm", "property": "orbital make-up of the electronic states", "method": {"name": "r²SCAN, with Löwdin's projections of the states", "program": "our DFT code", "known_error": "In our tests on 61 crystals, our DFT code and VASP agreed within 0.05 eV on a centre and 1 point on a share nine times in ten, but another choice of orbitals often changes a share by 10 to 60% of itself, and typically moves a centre by 0.1 eV, or by 0.3 for an early metal's d and 0.7 for a metal's p."}, "notes": ["Our DFT code projects the states on free atoms' orbitals, made orthogonal by Löwdin's method, and our own script averages over energy, so counts and shares are approximate.", "A shell's centre is the mean energy of the middle 80% of its filled states, over all its element's atoms, and its marks are the means around their 10% and 90% points. Its count includes its share of the bonds, so a formally empty shell has one too.", "Energies are from the Fermi level, and states are counted down to −17 eV. A shell may have gaps between its marks, so its centre is a mean and needn't be a level. Weight in a distant band can pull a mark far out, and the centre too.", "Densities of states are of both spins, and are converged to about 5%, except beside narrow peaks and in dips. Those at the Fermi level are averaged over about 0.1 eV, so beside a steep edge they take in its tail.", "The rest of the states lies in shells that aren't named, such as most elements' outer s, or in no orbital, as between the atoms. Most metals' empty p shells aren't projected on, so their neighbours' counts and shares take in part of that weight."], "structure": {"cell": {"a": 3.14, "b": 10.388, "c": 10.898}, "sites": [["Ti", "4a", 0, 0, 0], ["Ti", "4c", 0, 0.4197, 0.25], ["Ti", "8f", 0, 0.2623, 0.6062], ["Si", "4c", 0, 0.1097, 0.25], ["C", "8f", 0, 0.365, 0.0606]], "relaxed_in": "r²SCAN", "starting_structure": "a calculated one from the Alexandria database"}, "values": {"filled_shells": {"Ti 3d": {"electrons_per_atom": 2.8, "centre_eV": -2.3, "lower_mark_eV": null, "upper_mark_eV": -0.4}, "Si 3p": {"electrons_per_atom": 3.1, "centre_eV": -2.99, "lower_mark_eV": -5.2, "upper_mark_eV": -1.7}, "C 2p": {"electrons_per_atom": 3.4, "centre_eV": -3.27, "lower_mark_eV": -4.8, "upper_mark_eV": -2.0}}, "states_at_the_fermi_level_per_eV_per_atom": 0.43, "mean_states_per_eV_per_atom_in_ranges_from_the_fermi_level": {"−1.5 to 0 eV": 0.45, "−0.3 to 0 eV": 0.48, "0 to 0.3 eV": 0.41, "0 to 1.5 eV": 0.52}, "shares_at_the_fermi_level_percent": {"Ti 3d": 87, "C 2p": 4, "Si 3p": 4, "the rest": 5}, "states_at_the_fermi_level_per_eV_per_atom_of_its_element": {"Ti 3d": 0.65, "Si 3p": 0.12, "C 2p": 0.067}}, "ground_state": {"method": "r²SCAN", "program": "our DFT code", "energy_above_hull_meV_per_atom": 47, "magnetic_order": "none"}, "notes_on_the_results": {"notes": ["Part of Ti 3d lies far down, among the s bands, which pull its lower mark down to −6.4 eV, so that isn't given as a value.", "Within 1.5 eV of the Fermi level the density of states, per eV and atom and averaged over about 0.1 eV, is highest (0.72) at the upper end of that range. Within 1.5 eV of the Fermi level it is lowest (0.11) at the lower end of that range."]}, "run_times": {"this_property": ["Our DFT code, r²SCAN single point with density of states (14 atoms, 576 k-points, 2,904-point k-mesh for the density of states): 38 s on 16 vCPUs (AMD EPYC)."]}}